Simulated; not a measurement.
{"formula": "HgCd2Se2S", "space_group": "Cmc2_1", "property": "point defect", "of": {"defect": "Li on Cd's site"}, "method": {"name": "HSE06 supercell at one k-point, with the atoms held where r²SCAN+rVV10 left them after a search in PBEsol, and corrected for its size", "program": "VASP 6.6.1, with our DFT code for the band gap and the permittivities, and pydefect 0.10.1 for the correction", "known_error": "Only two deep acceptors' levels were checked, which were 0.06 and 0.13 eV deeper than measured."}, "notes": ["Charges from +1 to −1 were calculated, in a supercell of 48 atoms whose images lie 10.2 Å apart. There, at one mean-value k-point, away from Γ, VASP relaxed ten defect structures with PBEsol, and then, with r²SCAN+rVV10, the best at each charge that the defect held. A relaxation stops, often at its first step in the second functional, once it is predicted to gain under 4 meV more in the first or 8 meV in the second, and that gain is counted. One that runs out of steps may have up to 50 meV left. The size correction (after Kumagai and Oba) uses a static permittivity of 11.9 to 12.7 by axis.", "Only the nearest neighbours are listed, so longer bonds may be left out.", "A shallow level's depth isn't the hybrid's own, since the model takes its mass and permittivity from the study in r²SCAN.", "The remaining notes are on the crystal's structure and ground state.", "Without spin–orbit coupling, a narrow gap in r²SCAN+rVV10 of a compound of Sb, Te, Hg or Tl can be too wide as well as too narrow."], "caution": "Some of these results are doubtful; see the notes after them.", "values": {"host_band_gap_eV": 1.2, "stable_charges": [0, -1], "transition_levels": [{"charges": "0/-1", "above_valence_band_eV": 0.04, "below_conduction_band_eV": 1.16, "kind": "shallow acceptor"}]}, "structure": {"cell": {"a": 12.792, "b": 7.381, "c": 6.971}, "sites": [["Hg", "4a", 0, 0.1589, 0], ["Cd", "8b", 0.162, 0.328, 0.4823], ["Se", "8b", 0.166, 0.3331, 0.8616], ["S", "4a", 0, 0.1644, 0.3664]], "relaxed_in": "r²SCAN+rVV10", "starting_structure": "a calculated one from the Alexandria database"}, "ground_state": {"method": "r²SCAN+rVV10", "program": "our DFT code", "energy_above_hull_meV_per_atom": 29, "magnetic_order": "none"}, "notes_on_the_results": {"notes": ["VASP then ran HSE06 on three of the defect's structures and on the perfect cell, with the atoms held. Those are the states that were stable in r²SCAN or might become so, and the hybrid hasn't tested any other charge. The valence-band top is the perfect cell's highest level, moved by r²SCAN's step from its k-point to the true top, and the gap of 1.2 eV is HSE06's by our DFT code. These values leave out spin–orbit coupling, which narrows the ground state's gap by 0.07 eV.", "As the Fermi level rises through the gap, the defect's charge goes from 0 to −1. (0/−1) is shallow: no deeper state of its hole was found, and a hydrogen-like model with a calculated band mass of 0.45 free-electron masses binds it by roughly 0.04 eV. No positive state was found to be stable in the gap (though the crossing (+1/−1) lies only 0.10 eV inside the valence band).", "Counting from the valence-band top, the study from r²SCAN+rVV10's energies, in the same gap, has (0/−1) shallow, about 0.04 eV from the valence-band top by a hydrogen-like model.", "At a charge of −1, it has 1 S at 2.40 Å and 3 Se at 2.54 Å, where Cd had 1 S at 2.53 Å and 3 Se at 2.64 Å.", "In HSE06 some of the charge is in a band at a charge of 0, so that state is left out.", "These further numbers aren't settled. A state at a charge of 0 isn't counted, since some of the charge is in a band. If it is counted, then by HSE06's own states, at +1, 0 and −1, (0/−1) lies 0.11 eV above the valence-band top. The energy of so spread a hole depends on the cell. At its one k-point, the perfect crystal's highest filled level lies 0.14 eV below the valence-band top, and the hole gains up to 0.10 eV by exchange with itself."]}, "run_times": {"this_property": ["Our DFT code, r²SCAN single point, 2 runs (12 atoms): 11 s (36 k-points) and 65 s (120 k-points) on 4 vCPUs.", "Our DFT code, r²SCAN single point with band energies (12 atoms, 72 k-points, bands at 84 k-points): 24 s on 16 vCPUs (AMD EPYC).", "Our DFT code, r²SCAN single point with band energies, 2 runs (12 atoms, bands at 4 k-points): 29 s (64 k-points) and 42 s (72 k-points) on 4 vCPUs.", "Our DFT code, HSE06 single point (12 atoms, 60 k-points): 2.4 min on 16 vCPUs (AMD EPYC).", "Our DFT code, r²SCAN DFPT Γ-point phonons, permittivity and Born charges with their ground state (12 atoms, 120 k-points, further k-points of its own for the field's response): 3.2 min on 16 vCPUs (AMD EPYC).", "pydefect, finite-size charge corrections, 11 runs: 2 s each on 4 vCPUs, summing to 22 s.", "Its runs, timed or not, include those on the perfect crystal, and the semilocal search for the defect's structures."]}}